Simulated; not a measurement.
{"formula": "Na3Th(PO4)(P2O7)", "space_group": "P-1", "property": "surface energy and band edges", "of": {"face": "(0 1 0)", "termination": "O, with half a plane of Na at 0.30 Å and O at 1.04 Å beneath it as cut"}, "method": {"name": "r²SCAN on a slab, with HSE06 for the band edges that are marked so", "program": "dft", "known_error": "In our tests on ten faces, ionisation energies were on average 0.4 eV off in HSE06 and 0.8 in r²SCAN, and up to 1.1 and 1.7 too low (MgO), and seven faces' affinities 0.3 and 0.4 eV off on average, and up to 0.9 and 1.2; the surface energy is untested."}, "notes": ["The band edges are the crystal's own, and leave out the face's states in the gap.", "The cut isn't flat, but goes round some atoms.", "The cut breaks 13.9 Na–O (2.34 to 2.83 Å) and 3.5 Th–O (2.40 Å) bonds per nm², for the two new faces together.", "The slab is bare and stoichiometric. A learned potential (PET-OMat) chose its cut and starting positions, from which r²SCAN relaxed it, with its middle held. A reconstruction may have been missed.", "The values leave out spin–orbit coupling.", "The remaining notes are on the crystal's structure and ground state.", "The gap in r²SCAN is typically 20 to 30% too narrow, by our tests."], "values": {"surface_energy_J_per_m2": 0.43, "ionisation_energy_eV": 7.06, "electron_affinity_eV": 1.31, "ionisation_energy_hse06_eV": 7.9, "electron_affinity_hse06_eV": 0.85, "gap_at_face_eV": 4.98, "filled_surface_states_above_valence_top_eV": 0.55, "empty_surface_states_below_conduction_bottom_eV": 0.22, "tensile_surface_stress_averaged_over_directions_N_per_m": 1.4, "outer_atoms_move_out_from_slab_middle_A": {"O": -0.26}}, "structure": {"cell": {"a": 6.491, "b": 8.691, "c": 8.882, "alpha": 109.42, "beta": 93.3, "gamma": 103.71}, "sites": [["Na", "2i", 0.0972, 0.3209, 0.4363], ["Na", "2i", 0.1346, 0.5041, 0.8645], ["Na", "2i", 0.1931, 0.9085, 0.957], ["Th", "2i", 0.4255, 0.1655, 0.7114], ["P", "2i", 0.0943, 0.8837, 0.2953], ["P", "2i", 0.3546, 0.3623, 0.1294], ["P", "2i", 0.4022, 0.7213, 0.638], ["O", "2i", 0.0029, -0.0039, 0.7587], ["O", "2i", 0.093, 0.2382, 0.6659], ["O", "2i", 0.1228, 0.3583, 0.1066], ["O", "2i", 0.2008, 0.5986, 0.6473], ["O", "2i", 0.2081, 0.7801, 0.1656], ["O", "2i", 0.2723, 0.973, 0.4442], ["O", "2i", 0.3895, 0.3196, 0.2922], ["O", "2i", 0.4133, 0.2207, 0.9968], ["O", "2i", 0.413, 0.903, 0.7455], ["O", "2i", 0.4403, 0.7022, 0.4669], ["O", "2i", 0.4873, 0.4662, 0.8386]], "relaxed_in": "r²SCAN", "starting_structure": "a calculated one from the Materials Project", "slab": {"atoms": 108, "thickness_A": 23.7, "surface_cell": {"a": 6.49, "b": 8.88, "gamma": 86.7}}}, "ground_state": {"method": "r²SCAN", "program": "dft", "energy_above_hull_meV_per_atom": 0, "magnetic_order": "none"}, "run_times": {"this_property": ["The learned potential PET-OMat, first guess at the structure, which DFT may not use (36 atoms): 12 s on 4 vCPUs (Intel Xeon).", "The learned potential PET-OMat, screening and relaxations of candidate slabs, 4 runs: from 3.9 min (at most 128 atoms, 1 face) to 15 min (at most 128 atoms, 12 faces) on 16 vCPUs, summing to 35 min.", "r²SCAN relaxation in a fixed cell, 5 runs (6 k-points, cell with vacuum): from 41 s (72 atoms, 9 steps) to 2.2 min (108 atoms, 8 steps) on 16 vCPUs, summing to 5.8 min.", "r²SCAN single point, 10 runs: from 11 s (36 atoms, 32 k-points) to 48 s (108 atoms, 12 k-points, cell with vacuum) on 16 vCPUs, summing to 3.9 min.", "r²SCAN single point with band energies, 3 runs: from 11 s (36 atoms, 24 k-points, bands at 1 k-point) to 89 s (108 atoms, 12 k-points, bands at 20 k-points, cell with vacuum) on 16 vCPUs (AMD EPYC), summing to 3.0 min.", "r²SCAN single point with band energies (36 atoms, 12 k-points, bands at 1 k-point): 12 s on 4 vCPUs (AMD EPYC).", "HSE06 single point with band energies (36 atoms, 12 k-points, bands at 4 k-points): 24 s on 16 vCPUs (AMD EPYC).", "HSE06 single point, 2 runs (72 atoms, 4 k-points, cell with vacuum): 63 to 80 s each on 16 vCPUs (AMD EPYC).", "Together these used 14 vCPU-hours.", "These runs were for 3 cuts of its faces together."]}}